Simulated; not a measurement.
{"material": "amorphous Bi₅₀Zr₅₀ oxide", "nominal_atomic_percent": {"Bi": 18.18, "O": 63.64, "Zr": 18.18}, "how_its_cells_were_made": "The learned potential PET-MAD-S 1.6 cooled 6 melts of about 99 atoms (starting temperature 4000 to 4400 K) at 87 to 97 K/ps, with its pressure corrected to DFT's, to 45% of their starting temperature, and then to 300 K in a few ps. VASP, in r²SCAN+rVV10 without spin, then relaxed each glass's atoms and volume at 0 K. Springs kept the hot anions from pairing. So fast a quench leaves more disorder than a real glass has, and the composition may really crystallise or unmix.", "cells": 6, "density": {"method": "The volume that VASP's r²SCAN+rVV10 gave after the learned potential's quench.", "known_error": "It was 4% from the measured density (root mean square) in 45 oxide glasses and dense films.", "caution": "Some of these results are doubtful; see the notes after them.", "g_per_cm3": 7.08, "notes_on_the_results": {"caution": ["In cell 4, 7.2% of the volume lies over 2.2 Å from any atom, where another cell of this glass has 1%. Such holes can put the density, the conductivity and the dielectric constants far under a dense film's."]}}, "thermal_conductivity": {"method": "Calculated by the harmonic theory of Allen and Feldman, in r²SCAN+rVV10 without spin, by our plane-wave PAW DFT code. That relaxed each cell's atoms again at its volume, to 0.003 eV/Å, and found its force constants by perturbation theory, at 500 eV and Γ. They were interpolated to 4×4×4 wavevectors, with the long-ranged forces of the Born charges. A mode's diffusivity sums its couplings to the others by the heat flux, and we gave that sum's delta function a Gaussian's standard deviation of 0.95 to 0.99 meV, which is four spacings of the lower half of the modes. The modes have Bose–Einstein statistics, and the structure is frozen at every temperature. Anharmonicity, the long free paths of sound waves, any electrons' heat and a film's interfaces are left out.", "known_error": "It usually reads low, and it failed its check on films. For about 55 bulk oxide glasses at room temperature, it gave a median 0.8 of the measured value, and 0.65 to 1.1 for eight in ten. About a quarter of those were measured as diffusivities, which we multiplied by our own heat capacities. For 19 oxide and nitride films the median was 0.8 too, but that range was 0.5 to 1.6, and it predicted the changes between one laboratory's films no better than assuming none. In–Zn and In–Ga–Zn oxides read 0.45 to 0.75, and no oxide of Hf or Zr could be checked. Other temperatures are nearly unchecked, and the cold values can be much lower still, as Si₃N₄'s was at 100 K.", "numerical_tests": "In tests on three to fourteen oxide cells each, other k-points, a higher cutoff or HSE06 moved the value at 300 K by under 2%. Twice the atoms moved Al₂O₃'s by 2%, and SiO₂'s by −1 ± 8%. VASP's force constants, with our own sum, agreed within 3% in two cells.", "cautions": ["Some of these results are doubtful; see the notes after them."], "at_300_k_w_per_m_k": 0.662, "its_standard_error_over_the_cells": 0.01, "by_cell_at_300_k_w_per_m_k": {"1": 0.678, "2": 0.68, "3": 0.642, "4": 0.597, "5": 0.693, "6": 0.68}, "thermal_diffusivity_at_300_k_mm2_per_s": 0.302, "by_temperature_w_per_m_k": {"100 K": 0.328, "150 K": 0.457, "200 K": 0.552, "250 K": 0.617, "300 K": 0.662, "400 K": 0.716, "500 K": 0.745, "600 K": 0.762}, "notes_on_the_results": {"cautions": ["In cell 6, some interpolated modes away from Γ are imaginary, and are left out."]}}, "minimum_thermal_conductivity": {"method": "Cahill and Pohl's formula, for comparison, with the speeds of sound from Voigt's averages of VASP's r²SCAN+rVV10 elastic constants. For those a learned potential proposed how the ions follow a strain.", "known_error": "For about 75 oxides and nitrides, the value at 300 K was a median 1.0 times the measured one, and 0.7 to 1.6 for eight in ten. Such cells' Young's moduli average about a fifth under the measured ones, so the speeds are probably a tenth low.", "longitudinal_and_transverse_speeds_km_per_s": [3.84, 2.09], "at_300_k_w_per_m_k": 0.68, "at_high_temperature_w_per_m_k": 0.73}, "thermodynamics": {"method": "Our harmonic sums over the same r²SCAN+rVV10 modes of our DFT code, at constant volume.", "known_error": "They weren't checked against measurements. They leave out anharmonicity, expansion, the glass transition and the configurational entropy.", "heat_capacity_j_per_g_k": {"100 K": 0.146, "150 K": 0.208, "200 K": 0.254, "250 K": 0.287, "300 K": 0.31, "400 K": 0.338, "500 K": 0.353, "600 K": 0.362}, "vibrational_entropy_at_300_k_j_per_k_and_mole_of_atoms": 23.9, "zero_point_energy_mev_per_atom": 58.3}, "vibrations": {"method": "Our sums over the same harmonic r²SCAN+rVV10 modes and Allen–Feldman diffusivities of our DFT code, with the cells pooled. A participation ratio is 1 where all atoms share a mode's energy equally.", "known_error": "They weren't checked against measurements. In four cells of various glasses, VASP's wavenumbers agreed within about 5 cm⁻¹ (root mean square). So small a cell describes the lowest band poorly, and overstates a localised mode's participation ratio.", "columns": ["per cent of the modes", "their mean diffusivity in mm²/s", "per cent of the conductivity at 300 K", "their mean participation ratio at Γ", "per cent of the infrared intensity at Γ, by the Born charges of every cell"], "by_wavenumber_per_cm": {"0 to 50": [4.3, 0.498, 8.8, 0.15, 0.3], "50 to 100": [11.5, 0.299, 14.0, 0.2, 1.6], "100 to 150": [9.5, 0.275, 10.5, 0.31, 3.3], "150 to 200": [9.2, 0.29, 10.4, 0.36, 5.8], "200 to 250": [8.9, 0.302, 10.0, 0.37, 9.4], "250 to 300": [8.2, 0.309, 9.0, 0.37, 13.4], "300 to 350": [7.5, 0.309, 7.9, 0.36, 13.8], "350 to 400": [7.5, 0.308, 7.4, 0.34, 14.2], "400 to 450": [7.4, 0.293, 6.4, 0.31, 11.8], "450 to 500": [6.7, 0.29, 5.3, 0.29, 9.5], "500 to 550": [5.7, 0.278, 3.9, 0.28, 6.8], "550 to 600": [4.5, 0.278, 2.9, 0.27, 4.2], "600 to 650": [3.4, 0.278, 1.9, 0.25, 2.6], "650 to 700": [2.7, 0.221, 1.1, 0.19, 1.5], "700 to 750": [2.1, 0.117, 0.4, 0.12, 1.2], "750 to 800": [0.6, 0.048, 0.0, 0.05, 0.5], "800 to 850": [0.2, 0.03, 0.0, 0.05, 0.2]}}, "dielectric_response": {"method": "Perturbation theory in r²SCAN+rVV10 by our DFT code, on a shifted 2×2×2 mesh, with the ions' part from the harmonic modes at Γ. One soft mode can dominate that part in a cell, so these are medians over every cell.", "known_error": "These weren't themselves checked against measurements. In 356 oxide cells both constants were a median 2% above those of a method in VASP, whose static constant erred by about 25% against measured oxides. That one was 1.6 to 1.8 times too high for five of nine films with much La or Zr, and only 0.4 to 0.6 of the four highest measured constants, those of Nb₂O₅, SrTa₂O₆, LaLuO₃ and a bismuth borate.", "electronic_dielectric_constant": 5.08, "static_dielectric_constant": 27.6, "mean_born_charges_e": {"Bi": 4.08, "O": -2.66, "Zr": 5.18}}, "run_times": ["r²SCAN+rVV10 relaxation, perturbation theory with a field and Allen–Feldman sums in our DFT code, 6 runs (99 atoms): 655 to 872 s each on 16 vCPUs (AMD EPYC)."]}